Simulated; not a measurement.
{"formula": "CeUCl6", "space_group": "P-6", "property": "electric field gradients and quadrupole couplings", "method": {"name": "r²SCAN+U (U = 1 eV on Ce and 1 eV on uranium)", "program": "dft", "known_error": "In our tests on 74 crystals, none a known magnet or with a U, 83 quadrupole couplings lay typically 10% from the measured ones, but small ones can be far off, and in four salts with nearly degenerate d orbitals Fe's Mössbauer splittings were mostly 1.6 to 3 times too large."}, "notes": ["The gradients are for atoms at rest. Vzz is the tensor's principal value of largest size. A coupling is the size of eQVzz/h, for the isotope's tabulated quadrupole moment Q (Stone, IAEA, INDC(NDS)-0833, 2021). A site's number counts its element's sites in the structure's order.", "Spin–orbit coupling is left out, which can move the gradients at and beside Ce and U. In our tests it moved some heavy elements' by next to nothing, and Bi's in Bi₂Se₃ by over half.", "The remaining notes are on the crystal's structure and ground state.", "The ground state's moments on uranium are the spins alone, without the orbital moments that spin–orbit coupling brings. The real moments on uranium, and their order, may be quite different, or they may vanish.", "In our tests on UO₂, CeO₂ and CeF₃, the gap in r²SCAN+U was about 1 to 3 eV too narrow (against the measured gaps in Chen and Kaltsoyannis, J. Phys. Chem. C 126, 11426, 2022; Lukens et al., Chemical Science, 2023; and Itoh et al., Journal of Luminescence, 2009).", "With spin–orbit coupling a gap in r²SCAN+U is usually too narrow, so it needn't be nearer the real one than the gap without.", "r²SCAN+U can choose the wrong magnetic order, or give one to a crystal that really has none."], "caution": "The crystal's structure or ground state is in some doubt; see the notes after the results.", "values": {"sites": {"Ce": {"Vzz_1e21_V_per_m2": null}, "U": {"Vzz_1e21_V_per_m2": null}, "Cl1": {"Vzz_1e21_V_per_m2": -4.72, "asymmetry": 0.51, "Vzz_axis": "at right angles to c", "isotope": "35Cl", "quadrupole_coupling_size_MHz": 9.33, "highest_NQR_line_MHz": 4.86}, "Cl2": {"Vzz_1e21_V_per_m2": -4.52, "asymmetry": 0.51, "Vzz_axis": "at right angles to c", "isotope": "35Cl", "quadrupole_coupling_size_MHz": 8.94, "highest_NQR_line_MHz": 4.66}}}, "structure": {"cell": {"a": 7.52, "c": 4.321}, "sites": [["Ce", "1a", 0, 0, 0], ["U", "1d", "1/3", "2/3", 0.5], ["Cl", "3j", 0.056, 0.4197, 0], ["Cl", "3k", 0.2763, 0.2472, 0.5]], "relaxed_in": "r²SCAN+U (U = 1 eV on Ce and 1 eV on uranium)", "starting_structure": "a calculated one from the Open Quantum Materials Database"}, "ground_state": {"method": "r²SCAN+U", "program": "dft", "energy_above_hull_meV_per_atom": 0, "magnetic_order": "antiferromagnetic"}, "notes_on_the_results": {"notes": ["In 10²¹ V/m², Vzz comes out as −3.69 (asymmetry 0.24) at Ce and −6.36 (asymmetry 0.11) at U. That isn't given as a value, since the f shell may be partly filled, and this calculation can't be relied on for which of its orbitals are filled.", "By Löwdin's projections, Cl1's p orbital along the axis of Vzz holds 1.86 electrons, and the two across it 1.77 each on average; Cl2's p orbital along the axis of Vzz holds 1.86 electrons, and the two across it 1.78 each on average. These counts move charge from anions to cations, so they compare only between sites with like neighbours, and to about 0.03 electron. In our tests an imbalance of under 0.2 electron followed the gradient poorly.", "The gradients are those of the magnetic state, whose order, uneven filling of the orbitals or slight distortion can give a site a gradient or an asymmetry that the structure's symmetry forbids. Where it makes a site's atoms differ, the largest is given. Vzz runs from −4.72 to −4.28 at Cl1. An NQR line leaves out the hyperfine field of that order, which would split it.", "The remaining notes are on the crystal's structure and ground state.", "An order of the f orbitals strains the crystal by up to 0.4% and shifts atoms by up to 0.02 Å, which is averaged out in the structure that is given.", "The electrons with a U may settle in several states, and this is the lowest that a search found in this cell."]}, "run_times": {"this_property": ["r²SCAN+U single point with electric field gradients (16 atoms, 100 k-points, spin-polarised): 3.9 min on 16 vCPUs (Intel Xeon).", "r²SCAN+U single point (16 atoms, 100 k-points, spin-polarised): 2.7 min on 16 vCPUs (Intel Xeon).", "Together these used 1.8 vCPU-hours."]}}